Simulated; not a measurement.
{"property": "capture of carriers at a defect's level", "host": "4H-SiC", "formula": "SiC", "space_group": "P6_3mc", "defect": "Cl on a site of C next to Ti on a site of Si", "symbol": "Cl_C–Ti_Si", "level": "(+3/+2)", "lies_on": "the quasi-cubic site of C and the quasi-cubic site of Si", "series": ["Capture at the levels of Cl_C–Ti_Si in 4H-SiC", "Capture at the (+3/+2) level of Cl_C in 4H-SiC, alone and with a neighbouring defect", "Capture at the (+3/+2) level of Ti_Si in 4H-SiC, alone and with a neighbouring defect"], "method": "Every value is calculated by DFT, and not measured, in our plane-wave PAW DFT code. Each is under its method's name: the screened hybrid HSE06; DD-r²SCAN, which is r²SCAN with a share of 1/ε∞ = 0.151 of unscreened exact exchange; the middle-range hybrid HISS; or plain r²SCAN, whose gap is too narrow. The cell has 160 sites, on r²SCAN's lattice, with a shifted 2×2×2 k-mesh and smooth cutoffs centred on 390 eV (HSE06, DD-r²SCAN, HISS and r²SCAN). Each charge's start came from a search of many sites, shapes and spins in r²SCAN and HSE06, on an earlier build. HSE06 relaxed those starts. To find two states that a downhill path joins, one charge's structure is then given the other charge and relaxed. Each method relaxed both states at those spins, and followed each along the line through the minima, with closed shells kept unpolarised. Lower electronic states were searched for at both minima's structures, and not at the other points. The points take a looser SCF tolerance than the default, which moved a test's energy by under 0.2 meV. Where the carrier leaves its orbital on the defect, the difference of the two curves is extended as a straight line. Levels have Kumagai and Oba's correction (Phys. Rev. B 89, 195205), and count from that method's own band edges. The ions beyond the cell are added, as a second vibration that a point charge displaces, to the relaxation energies, Huang–Rhys factors, light, barriers and cross-sections. Cross-sections follow Alkauskas, Yan and Van de Walle (Phys. Rev. B 90, 075202), on each method's anharmonic curves. All take HSE06's electron–phonon coupling with the bands within 26 meV of the edge, uncorrected for the cell's charge, and a point charge's Sommerfeld factor at HSE06's harmonic mean mass. That analysis is by our own code. There is no spin–orbit coupling, dispersion term, vibrational entropy or narrowing of the gap by vibrations.", "lab_check": {"result": "This kind missed most of the marks that were set before it was compared with measurements. Only its levels passed. The figures are HSE06's, mostly for Si, Ge and GaN, and no gate oxide or silicon nitride was checked.", "levels": "Passed in HSE06 and DD-r²SCAN, and missed in the other two. 55 of 57 were found, and missed by 0.13 eV on average (10% of the gap), and by up to 0.67. DD-r²SCAN's missed by 0.13, HISS's by 0.18 and r²SCAN's by 0.28. Differences within a host missed by 0.14 eV, which is 90% of their mean size, though those over 0.2 eV had the right sign in 93% of pairs. The only three in oxides (Ga₂O₃ and ZnO) were all about 0.4 eV too shallow (34 to 71% of their depth). HSE06's gaps of GaN and AlN are 8% too narrow, and the other hybrids' 5 to 16% too wide. Oxides' gaps may be further off.", "relaxation_energies": "Missed. 20 were too large by 0.17 eV on average (53% of the measured mean), as an offset and not a factor, and the other hybrids' were larger still. In GaN about 0.07 eV of that comes from how the measured ones are defined. Changes within a host were good to 28%, and those over 0.1 eV had the right sign in 96% of pairs. Ten phonon energies were 37% too low, largely as they leave out the ions beyond the cell.", "light": "Missed. All 16 energies were too low, by 0.45 eV on average (17%; DD-r²SCAN's missed by 12% and HISS's by 11%) and by up to 1.3 in ZnO, though changes over 0.2 eV within a host all had the right sign. Ten widths in GaN were within 11% on average, but their order was unreliable.", "cross_sections": "Missed badly. 30 of 44 got a value. The 16 that release under three times their relaxation energy were off by a median factor of 10, and by up to 10⁵. The other 14 were off by a median factor of about 6,000, and by up to 10¹⁰ or more, nearly all too low, as were all 7 at attractive centres.", "barriers": "Missed. The cross-sections' own had a value for only 11, which missed by 0.02 eV on average, or as much as their size. Of the 16 classical barriers on the curves, 8 were under 0.1 eV, and the rest were 0.12 to 2.3 eV. So a high barrier or a small cross-section here doesn't show that the real capture is slow."}, "known_error": "A random sample, of 69 levels of 25 defects, was repeated in HSE06 in a cell about twice as large, at one k-point. In gaps over 2 eV the levels moved by 0.3% of the gap on average, the relaxation energies by 1.5% of their mean and the barriers by 5% of theirs. In narrower gaps those were 1.3%, 7% and 27%, the last mostly in a few cases. Cross-sections typically moved under twofold, but at worst by over 10⁵ (in Ge). By the later, fuller set of those repeats, about one in nine distances between the minima, and one in seven Huang–Rhys factors, moved by 10% or more. Searching 26 crossings in all coordinates changed their barriers by about 20% of their mean, and lowered 5 by over 0.1 eV. In a small cell, VASP's HSE06 repeated 172 sums of the two relaxation energies to 0.3% of their mean in the wider gaps, and to 0.5% in the narrower. In one more it ended in another electronic state, and was 55% higher. A barrier that rests on an extended curve is rough. Searching 61 defects again, with three times the random moves, found a lower state at 7 of their 183 stable charges (4%).", "definitions": "Q is the mass-weighted distance along the straight line from the higher charge's minimum (x = 0) to the lower's (x = 1). A charge's relaxation energy is its energy at the other's structure above its own minimum. Its phonon energy is from the cell's curvature along Q about that minimum, and its Huang–Rhys factor counts the phonons in its relaxation. A barrier on the curves is the least classical energy at which the two states meet, with the carrier at its band's edge. Tunnelling or a crossing off the line can make a real activation energy far lower, and a repulsive centre's field adds to it. Marcus's is (released − λ)²/4λ, for the mean relaxation energy λ, where the two are within twofold. A capture is inverted if it releases more than the final charge's relaxation energy. Light's energies are vertical ones, between the level and that band's edge. They're given where they lie in the gap and both charges keep the carrier on the defect, and don't show that it glows. A width is at half height, for a Gaussian. It takes one vibration along the line for all those in the cell, and so is narrower than they would give wherever soft and stiff ones both take part. A cross-section is for direct capture by many phonons alone, into one final structure, and is the coefficient over √(3kT/m), with the density-of-states mass. It leaves out capture through excited or hydrogen-like states, other vibrations, Auger capture and light, so a real one can be far larger. The carrier is taken to be in its band, though many oxides trap holes by themselves. A host's atom between the sites, with an empty site beside it, has sometimes just swung aside by about 1 Å, with its bonds whole. A small v is a vacancy.", "notes_with_values_in_HSE06_unless_they_name_another_method": ["Some of these results are doubtful; see the notes after them."], "band_gap_eV": {"HSE06": 3.14, "DD-r²SCAN": 3.5, "HISS": 3.68, "r²SCAN": 2.61}, "level_above_valence_band_eV": {"HSE06": 1.59, "DD-r²SCAN": 1.71, "HISS": 1.65, "r²SCAN": 1.31}, "distance_between_the_minima_u½Å": {"HSE06": 1.3, "DD-r²SCAN": 1.28, "HISS": 1.37, "r²SCAN": 1.18}, "longest_move_of_an_atom_Å": {"HSE06": 0.16, "DD-r²SCAN": 0.16, "HISS": 0.17, "r²SCAN": 0.15}, "part_of_each_relaxation_energy_from_ions_beyond_the_cell_eV": 0.09, "states": [{"charge": 3, "net_spin_μB": 0, "structure_in_HSE06": "One Cl lies on a 4-fold site of C, with 3 Si at 2.29 to 2.30 Å and 1 Ti at 2.55 Å. One Ti lies 0.83 Å from a 4-fold site of Si, with 4 C at 1.96 to 2.17 Å, 1 Cl at 2.55 Å and 3 Si at 2.58 Å. Those two atoms are 2.55 Å apart.", "relaxation_energy_eV": {"HSE06": 0.51, "DD-r²SCAN": 0.51, "HISS": 0.58, "r²SCAN": 0.45}, "phonon_energy_meV": {"HSE06": 47, "DD-r²SCAN": 48, "HISS": 48, "r²SCAN": 47}, "Huang_Rhys_factor": {"HSE06": 9.7, "DD-r²SCAN": 9.6, "HISS": 11.0, "r²SCAN": 8.3}}, {"charge": 2, "net_spin_μB": 1, "structure_in_HSE06": "One Cl lies on a 4-fold site of C, with 3 Si at 2.27 to 2.30 Å and 1 Ti at 2.43 Å. One Ti lies 0.69 Å from a 4-fold site of Si, with 4 C at 1.97 to 2.35 Å, 1 Cl at 2.43 Å and 2 Si at 2.63 to 2.64 Å. Those two atoms are 2.43 Å apart.", "relaxation_energy_eV": {"HSE06": 0.49, "DD-r²SCAN": 0.5, "HISS": 0.58, "r²SCAN": 0.37}, "phonon_energy_meV": {"HSE06": 45, "DD-r²SCAN": 46, "HISS": 46, "r²SCAN": 45}, "Huang_Rhys_factor": {"HSE06": 9.7, "DD-r²SCAN": 9.7, "HISS": 11.0, "r²SCAN": 7.0}}], "electron_capture": {"reaction": "Cl_C–Ti_Si(+3) + e⁻ → Cl_C–Ti_Si(+2)", "centre": "attractive", "energy_released_eV": {"HSE06": 1.55, "DD-r²SCAN": 1.79, "HISS": 2.03, "r²SCAN": 1.29}, "barrier_rests_on_an_extended_curve_in": "HSE06, DD-r²SCAN, HISS and r²SCAN", "Marcus's_barrier_eV": {"HSE06": 0.54, "DD-r²SCAN": 0.82, "HISS": 0.91, "r²SCAN": 0.48}, "emitted_light_eV": {"HSE06": 1.05, "DD-r²SCAN": 1.29, "HISS": 1.45, "r²SCAN": 0.92}, "its_width_at_0_K_eV": {"HSE06": 0.39, "DD-r²SCAN": 0.39, "HISS": 0.42}, "absorbed_light_that_frees_the_carrier_eV": {"HSE06": 2.06, "DD-r²SCAN": 2.3, "HISS": 2.61, "r²SCAN": 1.74}, "doubts_on_the_cross_section": "In HSE06 the capture releases over three times its relaxation energy, where one vibration gives far too little, and other routes usually take over. An attractive centre often captures much faster through its hydrogen-like states.", "direct_multiphonon_cross_section_at_300_K_cm²": {"HSE06": 1.2e-17, "DD-r²SCAN": 2.3e-19, "HISS": 6.6e-20, "r²SCAN": 5.8e-17}, "its_range_among_the_hybrids_in_decades": 2.3, "in_HSE06": {"coupling_eV_per_u½Å": 0.057, "coupling_taken_at": "Cl_C–Ti_Si(+2)", "Sommerfeld_factor_at_300_K": 28.0, "coefficient_at_300_K_cm³_per_s": 2.4e-10, "cross_section_cm²": {"150 K": 1e-17, "450 K": 2.5e-17}, "its_activation_energy_near_300_K_eV": 0.03}}, "hole_capture": {"reaction": "Cl_C–Ti_Si(+2) + h⁺ → Cl_C–Ti_Si(+3)", "centre": "repulsive", "energy_released_eV": {"HSE06": 1.59, "DD-r²SCAN": 1.71, "HISS": 1.65, "r²SCAN": 1.31}, "Marcus's_barrier_eV": {"HSE06": 0.59, "DD-r²SCAN": 0.72, "HISS": 0.5, "r²SCAN": 0.5}, "emitted_light_eV": {"HSE06": 1.08, "DD-r²SCAN": 1.2, "HISS": 1.08, "r²SCAN": 0.87}, "its_width_at_0_K_eV": {"HSE06": 0.4, "DD-r²SCAN": 0.4, "HISS": 0.42, "r²SCAN": 0.39}, "absorbed_light_that_frees_the_carrier_eV": {"HSE06": 2.09, "DD-r²SCAN": 2.21, "HISS": 2.23, "r²SCAN": 1.68}, "doubts_on_the_cross_section": "In HSE06 the capture releases over three times its relaxation energy, where one vibration gives far too little, and other routes usually take over. A point charge overstates the repulsion of so heavy or weakly screened a carrier.", "direct_multiphonon_cross_section_at_300_K_cm²": {"HSE06": "under 1e-24", "DD-r²SCAN": "under 1e-24", "HISS": "under 1e-24", "r²SCAN": 4.3e-24}, "in_HSE06": {"coupling_eV_per_u½Å": 0.017, "coupling_taken_at": "Cl_C–Ti_Si(+2)", "Sommerfeld_factor_at_300_K": 2.2e-05}}, "agreement_between_methods": {"the_level_lies": {"in the gap's upper half": "HSE06 and r²SCAN", "in the gap's lower half": "DD-r²SCAN and HISS"}, "the_lower_barrier_on_the_curves_is": {"neither, within 0.05 eV or both too high": "HSE06", "the hole's": "DD-r²SCAN, HISS and r²SCAN"}, "the_electron's_capture_is": {"inverted": "HSE06, DD-r²SCAN, HISS and r²SCAN"}, "the_hole's_capture_is": {"inverted": "HSE06, DD-r²SCAN, HISS and r²SCAN"}, "range_of_λ_among_the_hybrids_as_percent_of_its_mean": 14}, "atoms_in_HSE06": {"orbital_that_takes_the_carrier": "By Löwdin's projections at x = 0.5 and one k-point, which can make like atoms differ, it has 71% on Ti1 (mostly d), and 2% on the half of the atoms that is furthest from the defect.", "bonds_and_near_distances_that_change_most_Å_from_+3_to_+2": ["C4–Ti1 2.168 → 2.347", "Cl1–Ti1 2.546 → 2.426", "Si5–Ti1 2.582 → 2.684", "C2–Ti1 1.957 → 2.049", "Si4–Ti1 2.582 → 2.642", "Si5–C2 1.895 → 1.844"], "columns": "atom | place at x = 0, in Å from the defect's middle | move to x = 1, in Å | moments at x = 0 and 1, in μB | Bader charges likewise", "nearest_atoms": ["Cl1 | 0.00 0.00 1.27 | 0.00 0.01 0.03 | 0.00 0.03 | -0.88 -0.91", "Ti1 | 0.00 0.00 -1.27 | -0.02 0.06 0.15 | 0.00 0.70 | 1.82 1.66", "C1 | -1.69 0.97 -1.11 | -0.06 0.03 -0.02 | 0.00 0.00 | -2.57 -2.67", "C2 | 0.00 -1.95 -1.11 | 0.00 -0.04 -0.03 | 0.00 0.04 | -2.57 -2.72", "C3 | 1.69 0.98 -1.11 | 0.06 0.02 -0.02 | 0.00 0.02 | -2.57 -2.70", "C4 | 0.00 0.00 -3.44 | 0.00 -0.01 -0.03 | 0.00 0.02 | -2.69 -2.78", "Si1 | 0.00 2.11 2.17 | 0.00 0.00 0.00 | 0.00 0.01 | 2.83 2.83", "Si3 | -1.83 -1.06 2.17 | -0.01 0.00 0.00 | 0.00 0.00 | 2.83 2.83", "Si4 | 1.66 0.96 -3.00 | -0.02 -0.02 0.01 | 0.00 0.02 | 2.83 2.84", "Si5 | 0.00 -1.92 -3.00 | 0.00 0.03 0.03 | 0.00 0.03 | 2.83 2.86"]}, "curves_in_HSE06": {"columns": "x | Q in u½Å | the cell's energy in eV above its own minimum, of Cl_C–Ti_Si(+3) | of Cl_C–Ti_Si(+2). Brackets mark a point that the curve leaves out, as one charge's electrons are changing their state there or before it, and a dash one that wasn't obtained.", "points": ["-2.22 | -2.87 | 2.627 | –", "-1.67 | -2.17 | 1.421 | –", "-1.13 | -1.46 | 0.617 | –", "-0.57 | -0.73 | 0.149 | (0.700)", "0.00 | 0.00 | 0.000 | 0.406", "0.25 | 0.32 | 0.027 | 0.229", "0.50 | 0.65 | 0.108 | 0.102", "0.75 | 0.97 | 0.240 | 0.026", "1.00 | 1.30 | 0.421 | 0.000", "1.59 | 2.05 | 1.029 | 0.140", "2.21 | 2.86 | 1.946 | 0.601", "2.84 | 3.68 | 3.146 | 1.403", "3.50 | 4.54 | 4.679 | 2.604"]}, "host_crystal": {"primitive_cell_Å": ["3.0779 0.0000 0.0000", "-1.5390 2.6655 0.0000", "0.0000 0.0000 10.0772"], "supercell_matrix": [[0, 4, 0], [2, -1, -1], [-5, -2, 0]], "nearest_image_Å": 12.3, "means_over_directions_in_r²SCAN": {"optical_permittivity": 6.64, "static_permittivity": 10.0, "mean_longitudinal_optical_phonon_meV": 121}, "masses_of_one_band_and_valley_in_HSE06": {"electron": {"density_of_states": 0.35, "harmonic_mean": 0.34}, "hole": {"density_of_states": 1.6, "harmonic_mean": 0.68}}}, "notes_on_the_results": {"notes_with_values_in_HSE06_unless_they_name_another_method": ["When the lowest Cl_C–Ti_Si(+3) was given an electron, it relaxed to a state 0.39 eV above the lowest Cl_C–Ti_Si(+2).", "In r²SCAN the carrier changes its orbital on the defect between the minima. The curves keep to one orbital, so barriers beyond that change are less sure."]}, "run_times": ["HSE06 relaxation and search for lower electronic states in our DFT code, 4 runs (160 atoms): 22 to 56 s each on one H100.", "HSE06 in our DFT code: both charges' relaxations, the points of both curves, and the searches for lower electronic states (160 atoms): 211 s on one H100.", "HSE06 relaxation of the perfect supercell, and band edges in the primitive cell, in our DFT code (160 atoms): 12 s on one H200.", "HSE06 electron–phonon couplings with the band edges in our DFT code (160 atoms): 80 s on one H100.", "DD-r²SCAN in our DFT code: both charges' relaxations, the points of both curves, and the searches for lower electronic states (160 atoms): 286 s on one H100.", "DD-r²SCAN relaxation of the perfect supercell, and band edges in the primitive cell, in our DFT code (160 atoms): 15 s on one H100.", "HISS in our DFT code: both charges' relaxations, the points of both curves, and the searches for lower electronic states (160 atoms): 315 s on one H100.", "HISS relaxation of the perfect supercell, and band edges in the primitive cell, in our DFT code (160 atoms): 33 s on one H200.", "r²SCAN in our DFT code: both charges' relaxations, the points of both curves, and the searches for lower electronic states (160 atoms): 1,649 s on 32 vCPUs (Intel Xeon 6975P-C).", "r²SCAN relaxation of the perfect supercell, and band edges in the primitive cell, in our DFT code (160 atoms): 17 s on 32 vCPUs (AMD EPYC)."]}